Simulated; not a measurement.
{"formula": "MgInAs", "space_group": "R-3m", "property": "plasma frequency and Fermi velocity", "method": {"name": "r²SCAN+rVV10", "program": "The DFT code and BoltzTraP2 26.3.1", "known_error": "In our tests on 28 metals, its plasma frequencies missed the measured ones by 13% in the median and were mostly too high, most of all in the magnets Fe and FeSn, at 1.7 and 2.6 times the measured."}, "notes": ["BoltzTraP2 interpolated the bands from 144 irreducible k-points. The sums over the Fermi surface are at 300 K, without spin–orbit coupling. The plasma frequency is Drude's, unscreened. All electrons are taken to have one mean free path λ, which isn't calculated. Correlations that make electrons heavier are left out."], "structure": {"cell": {"a": 4.296, "c": 28.191}, "sites": [["Mg", "6c", 0, 0, 0.1324], ["In", "6c", 0, 0, 0.3726], ["As", "6c", 0, 0, 0.2299]], "relaxed_in": "r²SCAN+rVV10", "starting_structure": "a calculated one from the Alexandria database"}, "values": {"plasma_frequency_eV": 2.44, "rms_fermi_velocity_1e5_m_per_s": 5.85, "resistivity_times_mean_free_path_1e-16_ohm_m2": 49.2, "lowest_plasma_frequency_eV": 2.14, "highest_plasma_frequency_eV": 2.58, "resistivity_times_mean_free_path_along_best_axis_1e-16_ohm_m2": 43.8, "resistivity_times_mean_free_path_along_worst_axis_1e-16_ohm_m2": 65.0}, "ground_state": {"method": "r²SCAN+rVV10", "program": "dft", "energy_above_hull_meV_per_atom": 134, "magnetic_order": "none"}, "notes_on_the_results": {"notes": ["The plasma frequency is 2.58 eV in the ab plane and 2.14 along c, with a root mean square of 2.44. On their own k-mesh, these sums have 0.17 states per eV and atom at the Fermi level.", "The resistivity times λ is 43.8 × 10⁻¹⁶ Ω m² in the ab plane and 65.0 along c, with a harmonic mean of 49.2."]}, "run_times": {"this_property": ["r²SCAN+rVV10 single point with band energies (6 atoms, 392 k-points, bands at 66 k-points): 22 s on 4 vCPUs (Intel Xeon).", "r²SCAN+rVV10 single point with band energies, 2 runs (6 atoms, 392 k-points): 7 s (bands at 320 k-points) and 9 s (bands at 144 k-points) on 16 vCPUs.", "BoltzTraP2, band interpolation and Boltzmann transport, 2 runs (6 atoms, 2 bands): 4 s (144 irreducible k-points) and 5 s (66 irreducible k-points) on 4 vCPUs (AMD EPYC).", "Together these used 6.3 vCPU-minutes."]}}